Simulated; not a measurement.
{"material": "Co(0001) on BaWO₄(001) (scheelite structure)", "family": "metal films on oxides and halides", "design": {"metal": "Co(0001)", "substrate": "BaWO4(001)"}, "interface": "Co(0001) on BaWO₄(001) (scheelite structure)", "metal_structure": "hcp", "model": "A clean film on a clean face, at 0 K. It is strained to a common cell with at least six of its atoms to a layer, and never to a smaller one or a multiple of that, even where the two lattices match, so it usually meets the face at many different sites. The work of adhesion is the work to part them, or twice the metal's surface energy if that is less. The contact angle follows from it by the Young–Dupré equation.", "method": "r²SCAN+rVV10 with PAW at 450 eV, in the DFT code. The learned potential PET-MAD searched for the face's reconstruction and the film's placing, and DFT relaxed the lowest that it found, with the ceramic's lower half held and the film's outer layers rigid. There is no dipole correction. Each material's crystal and surface energy, and an insulator's band edges, were calculated once beforehand, and aren't among this design's timed runs.", "check_against_measurements": {"summary": "The work of adhesion was compared with published wetting, mostly read at second hand (Harding 1970, Ogino 1973, Li 1992, Gladkikh 2015, and others). Nearly all is of liquid drops, whose works were divided by 0.78, the median ratio of the liquids' measured tensions to the calculated surface energies. On 46 pairs, changes were 0.73 J/m² off, against 0.84 for predicting none, but changes of substrate alone were no better than predicting none, and Fe, Co and Ni on silica came out about 1 J/m² too low. So the least change is supported only for a change of metal. A single contact angle, fitted to all pairs, does better, at 0.60. Pairs that reacted in the laboratory were left out, though some are allowed here, such as Ti on MgO. The angle was not scored, and the height and the barrier are unchecked. Three pairs that were found later, on Y₂O₃ and BaTiO₃, were missed by 0.4 to 0.6 J/m², and leave those figures nearly as they are. Only 16 of the listed crystals were compared, so the rest are unchecked, as are films of Sb, Bi and compounds.", "properties": {"work of adhesion": {"bar": "missed, with an error in a change of 0.73 J/m² where at most 0.45 was allowed, and 73% of signs right where 80% were needed", "least_change_taken_as_resolved": "0.8 J/m²"}}, "failed": {"a work of adhesion's change between two substrates": "an error in a change of 0.68 J/m², against a bar of 0.45 and 0.60 for predicting no change"}}, "known_limit": "The work to part is the strained film's, while the metal's surface energy is the unstrained one. The contact angle, the cap on the work of adhesion and any interface energy therefore mix the two, and may be biased where the strain changes the film's area by over 5%, as it does in this cell. The size of that bias wasn't calculated.", "warnings": ["The pair was screened for reactions by a potential with no spin, which can miss this metal's.", "There is no Hubbard U, and no spin unless the metal is a magnet, so electrons that pass to the oxide's cations are poorly described."], "work_of_adhesion_J_per_m2": 0.69, "work_to_part_J_per_m2": 0.69, "work_to_part_before_sides_relax_J_per_m2": 1.74, "work_to_part_by_PET_MAD_J_per_m2": 0.87, "given_back_as_sides_relax_J_per_m2": {"film": 0.22, "ceramic": 0.83}, "contact_angle_degrees": 137, "metal_surface_energy_J_per_m2": 2.55, "ceramic_surface_energy_mean_of_both_faces_J_per_m2": 0.58, "first_layer_above_highest_ceramic_atom_angstrom": 1.55, "first_layer_to_nearest_ceramic_atom": {"Co–O": {"least_angstrom": 1.96, "mean_angstrom": 2.55, "film_atoms": 20, "film_atoms_near_the_least": 12, "near_means_within_angstrom": 0.35}, "Co–Ba": {"least_angstrom": 3.25, "mean_angstrom": 3.75, "film_atoms": 20, "film_atoms_near_the_least": 8, "near_means_within_angstrom": 0.35}, "Co–W": {"least_angstrom": 2.68, "mean_angstrom": 3.45, "film_atoms": 20, "film_atoms_near_the_least": 6, "near_means_within_angstrom": 0.35}}, "in_the_top_angstrom_of_a_cell_of_the_bare_face": "2 O and 1 Ba", "area_angstrom2": 94.6, "film_principal_strains": [-0.0334, -0.0699], "angle_as_laid_between_film_shortest_in_plane_bond_and_face_shortest_repeat_degrees": 14.0, "k_mesh": [4, 2, 1], "electron_barrier_with_HSE06_edges_eV": 2.01, "ceramic_HSE06_gap_on_its_mesh_eV": 6.33, "barrier_range_over_the_middle_atoms_eV": 0.75, "barrier_definition": "The bulk's HSE06 conduction edge, lined up on the electrostatic potential at the slab's middle atoms, less the slab's r²SCAN+rVV10 Fermi level. The range is the span of those atoms' line-ups. That span is between single sites of a thin, relaxed slab, and isn't the mean's error. In 173 test designs the innermost atoms alone moved the mean by at most about 0.25 eV.", "bulk_HSE06_and_r2SCAN_edges_seconds_on_16_CPUs": 168, "crystals": ["BaWO₄ is indexed in I41/a, with a = 5.615 Å, c = 12.570 Å, as DFT relaxed it. It started from the Materials Project's entry mp-19048, which PET-MAD relaxed first."], "structure_relaxed_by_PET_MAD": {"cell_angstrom": [[5.615, 5.615, 0.0], [-11.23, 5.615, 0.0], [0.0, 0.0, 30.293]], "elements": ["O", "O", "O", "O", "O", "O", "Ba", "Ba", "Ba", "W", "W", "W", "O", "O", "O", "O", "O", "O", "O", "O", "O", "O", "O", "O", "Ba", "Ba", "Ba", "W", "W", "W", "O", "O", "O", "O", "O", "O", "O", "O", "O", "O", "O", "O", "Ba", "Ba", "Ba", "W", "W", "W", "O", "O", "O", "O", "O", "O", "O", "O", "O", "O", "O", "O", "Ba", "Ba", "Ba", "W", "W", "W", "O", "O", "O", "O", "O", "O", "Co", "Co", "Co", "Co", "Co", "Co", "Co", "Co", "Co", "Co", "Co", "Co", "Co", "Co", "Co", "Co", "Co", "Co", "Co", "Co", "Co", "Co", "Co", "Co", "Co", "Co", "Co", "Co", "Co", "Co", "Co", "Co", "Co", "Co", "Co", "Co", "Co", "Co", "Co", "Co", "Co", "Co", "Co", "Co", "Co", "Co", "Co", "Co", "Co", "Co", "Co", "Co", "Co", "Co", "Co", "Co", "Co", "Co", "Co", "Co", "Co", "Co", "Co", "Co", "Co", "Co", "Co", "Co", "Co", "Co", "Co", "Co", "Co", "Co", "Co", "Co", "Co", "Co", "Co", "Co"], "positions_angstrom": [[-0.798, 7.224, 5.5], [-6.413, 7.224, 5.5], [-0.798, 1.609, 5.5], [-4.819, 9.631, 5.501], [0.796, 4.017, 5.501], [-4.819, 4.017, 5.501], [-2.804, 5.615, 6.404], [-8.418, 5.615, 6.404], [2.811, 5.615, 6.404], [-5.612, 8.425, 6.517], [0.002, 2.81, 6.517], [-5.612, 2.81, 6.517], [-6.909, 3.636, 7.463], [-6.909, 9.251, 7.463], [-1.294, 3.636, 7.463], [-4.311, 7.596, 7.453], [1.304, 1.982, 7.453], [1.304, 7.596, 7.453], [-1.289, 6.356, 8.534], [-6.904, 6.356, 8.534], [-1.289, 0.741, 8.534], [-4.32, 10.49, 8.536], [1.295, 4.875, 8.536], [-4.32, 4.875, 8.536], [-2.807, 8.421, 9.549], [-8.422, 8.421, 9.549], [-2.807, 2.806, 9.549], [-5.613, 5.614, 9.524], [-11.228, 5.614, 9.524], [0.001, 5.614, 9.524], [-4.896, 6.906, 10.527], [0.719, 1.291, 10.527], [0.719, 6.906, 10.527], [-6.333, 4.324, 10.527], [-6.333, 9.938, 10.527], [-0.719, 4.324, 10.527], [-3.497, 9.871, 11.792], [2.031, 4.334, 11.671], [-3.456, 4.24, 11.807], [-2.089, 6.949, 11.747], [-7.764, 6.965, 11.788], [-2.055, 1.322, 11.705], [-5.619, 8.37, 12.692], [0.029, 2.81, 12.744], [-0.013, 8.442, 12.697], [-2.767, 5.613, 12.712], [-8.436, 5.61, 12.737], [2.792, 5.625, 12.628], [-4.104, 6.282, 13.68], [-9.765, 6.246, 13.735], [1.525, 6.365, 13.638], [-7.087, 4.971, 13.707], [4.079, 4.867, 13.602], [-1.448, 5.021, 13.751], [-3.942, 9.037, 15.362], [1.684, 3.623, 15.184], [-3.788, 3.296, 15.518], [-1.184, 8.168, 15.388], [-7.139, 7.692, 15.256], [-1.127, 2.278, 15.209], [-5.477, 5.49, 15.873], [-11.42, 5.347, 15.798], [0.121, 5.763, 15.887], [-2.662, 8.37, 16.383], [2.712, 2.642, 16.237], [-2.453, 2.527, 16.375], [-7.451, 4.366, 17.362], [3.736, 3.838, 17.365], [-1.373, 3.924, 17.351], [-3.134, 6.598, 16.56], [-9.519, 6.794, 16.644], [2.73, 6.351, 16.548], [2.295, 4.098, 18.691], [1.697, 1.79, 18.456], [0.643, 5.811, 18.965], [0.05, 3.547, 18.665], [-0.508, 1.299, 18.926], [4.55, 4.671, 18.866], [-1.629, 5.228, 18.786], [-2.216, 2.991, 18.821], [2.827, 6.384, 18.459], [-3.313, 6.87, 18.432], [-3.904, 4.676, 18.928], [-4.477, 2.419, 18.778], [-5.006, 8.584, 18.803], [-5.528, 6.371, 18.948], [-6.11, 4.074, 18.742], [-1.054, 7.443, 18.892], [-7.242, 8.017, 18.729], [-7.777, 5.759, 18.757], [-2.783, 9.133, 18.786], [-10.06, 5.221, 18.958], [1.896, 5.331, 20.801], [1.311, 3.093, 20.572], [0.197, 7.042, 20.858], [-0.367, 4.785, 20.796], [-0.926, 2.557, 20.833], [4.11, 5.92, 20.767], [-2.069, 6.47, 20.711], [-2.621, 4.233, 20.844], [-3.166, 1.964, 20.677], [-3.732, 8.145, 20.683], [-4.292, 5.923, 20.836], [-4.875, 3.667, 20.759], [-5.428, 9.85, 20.801], [-5.999, 7.616, 20.816], [-6.553, 5.358, 20.796], [-1.5, 8.719, 20.824], [3.537, 3.658, 20.838], [-8.239, 7.038, 20.636], [-8.787, 4.796, 20.842], [0.76, 0.879, 20.846], [2.267, 4.061, 22.79], [1.705, 1.815, 22.79], [0.582, 5.745, 22.79], [0.021, 3.499, 22.79], [-0.54, 1.253, 22.79], [4.513, 4.622, 22.79], [-1.663, 5.184, 22.79], [-2.225, 2.938, 22.79], [2.828, 6.307, 22.79], [-3.348, 6.868, 22.79], [-3.909, 4.622, 22.79], [-4.471, 2.376, 22.79], [-5.032, 8.552, 22.79], [-5.594, 6.307, 22.79], [-6.155, 4.061, 22.79], [-1.102, 7.43, 22.79], [-7.278, 7.991, 22.79], [-7.84, 5.745, 22.79], [-2.786, 9.114, 22.79], [-10.086, 5.184, 22.79], [1.893, 5.371, 24.793], [1.331, 3.125, 24.793], [0.208, 7.055, 24.793], [-0.353, 4.809, 24.793], [-0.915, 2.564, 24.793], [4.138, 5.932, 24.793], [-2.038, 6.494, 24.793], [-2.599, 4.248, 24.793], [-3.161, 2.002, 24.793], [-3.722, 8.178, 24.793], [-4.284, 5.932, 24.793], [-4.845, 3.686, 24.793], [-5.407, 9.863, 24.793], [-5.968, 7.617, 24.793], [-6.53, 5.371, 24.793], [-1.476, 8.74, 24.793], [3.577, 3.686, 24.793], [-8.214, 7.055, 24.793], [-8.776, 4.809, 24.793], [0.77, 0.879, 24.793]]}, "structure_relaxed_by_DFT": {"cell_angstrom": [[5.615, 5.615, 0.0], [-11.23, 5.615, 0.0], [0.0, 0.0, 30.293]], "elements": ["O", "O", "O", "O", "O", "O", "Ba", "Ba", "Ba", "W", "W", "W", "O", "O", "O", "O", "O", "O", "O", "O", "O", "O", "O", "O", "Ba", "Ba", "Ba", "W", "W", "W", "O", "O", "O", "O", "O", "O", "O", "O", "O", "O", "O", "O", "Ba", "Ba", "Ba", "W", "W", "W", "O", "O", "O", "O", "O", "O", "O", "O", "O", "O", "O", "O", "Ba", "Ba", "Ba", "W", "W", "W", "O", "O", "O", "O", "O", "O", "Co", "Co", "Co", "Co", "Co", "Co", "Co", "Co", "Co", "Co", "Co", "Co", "Co", "Co", "Co", "Co", "Co", "Co", "Co", "Co", "Co", "Co", "Co", "Co", "Co", "Co", "Co", "Co", "Co", "Co", "Co", "Co", "Co", "Co", "Co", "Co", "Co", "Co", "Co", "Co", "Co", "Co", "Co", "Co", "Co", "Co", "Co", "Co", "Co", "Co", "Co", "Co", "Co", "Co", "Co", "Co", "Co", "Co", "Co", "Co", "Co", "Co", "Co", "Co", "Co", "Co", "Co", "Co", "Co", "Co", "Co", "Co", "Co", "Co", "Co", "Co", "Co", "Co", "Co", "Co"], "positions_angstrom": [[-0.798, 7.224, 5.5], [-6.413, 7.224, 5.5], [-0.798, 1.609, 5.5], [-4.819, 9.631, 5.501], [0.796, 4.017, 5.501], [-4.819, 4.017, 5.501], [-2.804, 5.615, 6.404], [-8.418, 5.615, 6.404], [2.811, 5.615, 6.404], [-5.612, 8.425, 6.517], [0.002, 2.81, 6.517], [-5.612, 2.81, 6.517], [-6.909, 3.636, 7.463], [-6.909, 9.251, 7.463], [-1.294, 3.636, 7.463], [-4.311, 7.596, 7.453], [1.304, 1.982, 7.453], [1.304, 7.596, 7.453], [-1.289, 6.356, 8.534], [-6.904, 6.356, 8.534], [-1.289, 0.741, 8.534], [-4.32, 10.49, 8.536], [1.295, 4.875, 8.536], [-4.32, 4.875, 8.536], [-2.807, 8.421, 9.549], [-8.422, 8.421, 9.549], [-2.807, 2.806, 9.549], [-5.613, 5.614, 9.524], [-11.228, 5.614, 9.524], [0.001, 5.614, 9.524], [-4.896, 6.906, 10.527], [0.719, 1.291, 10.527], [0.719, 6.906, 10.527], [-6.333, 4.324, 10.527], [-6.333, 9.938, 10.527], [-0.719, 4.324, 10.527], [-3.486, 9.886, 11.709], [2.07, 4.338, 11.62], [-3.449, 4.248, 11.724], [-2.05, 6.941, 11.659], [-7.717, 6.955, 11.686], [-2.028, 1.32, 11.628], [-5.584, 8.396, 12.715], [0.074, 2.824, 12.728], [0.031, 8.454, 12.709], [-2.739, 5.614, 12.633], [-8.404, 5.619, 12.654], [2.831, 5.634, 12.581], [-4.07, 6.29, 13.592], [-9.725, 6.276, 13.64], [1.558, 6.384, 13.571], [-7.067, 4.989, 13.644], [4.13, 4.919, 13.565], [-1.427, 5.024, 13.677], [-3.91, 9.076, 15.138], [1.731, 3.643, 14.966], [-3.74, 3.361, 15.323], [-1.101, 8.148, 15.209], [-7.01, 7.774, 15.068], [-1.03, 2.281, 15.095], [-5.446, 5.508, 15.767], [-11.347, 5.382, 15.754], [0.144, 5.747, 15.783], [-2.607, 8.421, 16.151], [2.796, 2.693, 16.018], [-2.409, 2.587, 16.188], [-7.522, 4.352, 17.104], [3.702, 3.858, 17.197], [-1.475, 3.993, 17.148], [-3.115, 6.666, 16.342], [-9.335, 6.784, 16.41], [2.714, 6.433, 16.349], [2.225, 4.077, 18.699], [1.662, 1.773, 18.261], [0.642, 5.78, 18.99], [0.028, 3.526, 18.512], [-0.532, 1.317, 18.98], [4.51, 4.698, 18.88], [-1.655, 5.212, 18.787], [-2.258, 2.992, 18.85], [2.827, 6.391, 18.315], [-3.336, 6.875, 18.275], [-3.955, 4.693, 18.99], [-4.497, 2.415, 18.844], [-5.0, 8.597, 18.83], [-5.548, 6.387, 18.981], [-6.144, 4.063, 18.67], [-1.105, 7.408, 18.926], [-7.26, 7.997, 18.747], [-7.781, 5.772, 18.669], [-2.807, 9.141, 18.77], [-10.086, 5.248, 19.027], [1.836, 5.296, 20.878], [1.216, 3.057, 20.685], [0.1, 7.007, 20.95], [-0.446, 4.754, 20.83], [-1.023, 2.543, 20.894], [4.025, 5.891, 20.861], [-2.167, 6.438, 20.82], [-2.695, 4.192, 20.911], [-3.252, 1.922, 20.815], [-3.819, 8.106, 20.79], [-4.376, 5.896, 20.955], [-4.954, 3.635, 20.898], [-5.518, 9.812, 20.901], [-6.105, 7.585, 20.916], [-6.627, 5.313, 20.805], [-1.578, 8.694, 20.841], [3.461, 3.617, 20.85], [-8.352, 6.99, 20.671], [-8.849, 4.739, 20.906], [0.678, 0.852, 20.96], [2.227, 4.06, 22.978], [1.666, 1.815, 22.978], [0.543, 5.745, 22.978], [-0.018, 3.499, 22.978], [-0.58, 1.253, 22.978], [4.473, 4.622, 22.978], [-1.703, 5.183, 22.978], [-2.264, 2.938, 22.978], [2.789, 6.306, 22.978], [-3.387, 6.868, 22.978], [-3.949, 4.622, 22.978], [-4.51, 2.376, 22.978], [-5.072, 8.552, 22.978], [-5.633, 6.306, 22.978], [-6.195, 4.06, 22.978], [-1.142, 7.429, 22.978], [-7.318, 7.991, 22.978], [-7.879, 5.745, 22.978], [-2.826, 9.114, 22.978], [-10.125, 5.183, 22.978], [1.853, 5.371, 24.981], [1.292, 3.125, 24.981], [0.169, 7.055, 24.981], [-0.393, 4.809, 24.981], [-0.954, 2.563, 24.981], [4.099, 5.932, 24.981], [-2.077, 6.494, 24.981], [-2.639, 4.248, 24.981], [-3.2, 2.002, 24.981], [-3.762, 8.178, 24.981], [-4.323, 5.932, 24.981], [-4.885, 3.686, 24.981], [-5.446, 9.862, 24.981], [-6.008, 7.616, 24.981], [-6.569, 5.371, 24.981], [-1.516, 8.74, 24.981], [3.538, 3.686, 24.981], [-8.254, 7.055, 24.981], [-8.815, 4.809, 24.981], [0.73, 0.879, 24.981]]}, "notes_on_the_results": {"warnings": ["The ceramic's top, from which the height is taken, is at its highest O, and 0.48 Å above the bare face's. Of the atoms in its outer 1 Å, 3 of 6 O have risen by 0.39 to 0.48 Å, 3 of 3 W have risen by 0.32 to 0.49 Å and 3 of 6 O have sunk by 0.31 to 0.37 Å. The rest have kept their heights within 0.1 Å."]}, "run_times": ["search of a film's placings with PET-MAD (152 atoms): 397 s on 16 vCPUs (AMD EPYC).", "r²SCAN+rVV10 relaxation of a slab (152 atoms): 870 s on 60 vCPUs (Intel Xeon).", "r²SCAN+rVV10 relaxation of a slab, 4 runs (72 to 80 atoms): 49 to 3,169 s each on 16 vCPUs (AMD EPYC).", "r²SCAN+rVV10 levels of a slab (152 atoms): 157 s on 60 vCPUs (Intel Xeon)."]}